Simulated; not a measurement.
{"formula": "Yb4Os7Ge6", "space_group": "Im-3m", "property": "magnetic ground state among collinear orders", "method": {"name": "r²SCAN", "program": "dft", "known_error": "On compounds of Ce, Yb and the actinides in our tests, it told rightly whether a magnet has a net moment or is an antiferromagnet in 29 of 41, and gave moments to 30 of 43 that have no magnetic order. Its competing phases and elements may have used any of our builds. Put on one zero, their energies agreed within 0.13 meV per atom in nine of ten, but about one magnetic run in fifty ended in another state."}, "notes": ["The moments are spins alone, and a site's is that within a sphere whose radius is about 0.4 of its atom's shortest bond.", "The values with spin–orbit coupling rest on a further run, with no atom moved and the spins started along c. All the others leave it out.", "r²SCAN binds trivalent Yb too weakly, by about 0.6 eV for each Yb atom beyond its usual error, and divalent YbCl₂ by 0.4, in our tests against measurement. It also puts Yb's filled 4f levels too high, which narrows the gap of a compound of divalent Yb or closes it.", "r²SCAN can give a metal moments that are too large, or that the real one lacks, and can choose the wrong order."], "caution": "Some of these results are doubtful; see the notes after them.", "structure": {"cell": {"a": 8.271}, "sites": [["Yb", "8c", 0.25, 0.25, 0.25], ["Os", "2a", 0, 0, 0], ["Os", "12d", 0.25, 0, 0.5], ["Ge", "12e", 0.3097, 0, 0]], "relaxed_in": "r²SCAN", "starting_structure": "a calculated one from the Materials Project"}, "values": {"magnetic_order": "antiferromagnetic", "kind_of_order_is_decided_in_this_method": true, "net_moment_μB_per_formula_unit": 0.0, "site_moments_μB": {"Yb": [0.42, -0.42]}, "with_spin_orbit": {"sizes_of_spin_moments_μB": {"Yb": 0.34}}, "without_it_on_the_same_k_points": {"sizes_of_spin_moments_μB": {"Yb": 0.42}}, "list_of_orders": [{"order": "the ground state's order (spins opposed in 1/3 of the Yb–Yb pairs at 4.14 Å)", "energy_meV_per_magnetic_atom": -18.3}, {"order": "spins opposed in 2/3 of the Yb–Yb pairs at 4.14 Å", "energy_meV_per_magnetic_atom": -16.9}, {"order": "spins opposed in half of the Yb–Yb pairs at 4.14 Å", "energy_meV_per_magnetic_atom": -13.1}, {"order": "spins opposed in all of the Yb–Yb pairs at 4.14 Å", "energy_meV_per_magnetic_atom": -9.4}, {"order": "parallel spins", "energy_meV_per_magnetic_atom": 0}]}, "ground_state": {"method": "r²SCAN", "program": "dft", "energy_above_hull_meV_per_atom": 71}, "notes_on_the_results": {"notes": ["By their coarse meshes of k-points, the list's energies can be several meV off.", "Spins are opposed in 1/3 of the Yb–Yb pairs at 4.14 Å and in 2/3 at 5.85 Å. The spins form alternating (100) layers, 4.1 Å apart.", "This is the lowest state found from six collinear starts. The list's distances and energies, per Yb, are from rougher runs with fewer k-points, on the structure relaxed from parallel spins. With the full k-points, and relaxed only where that promised a gain, this state lies 18.7 meV per Yb below parallel spins. Relaxing this order promised next to no gain, so its structure is the one to which the parallel start relaxed. The list leaves out the state without moments, which lies at +7.8.", "Spin–orbit coupling takes the ground state's density of states at the Fermi level from 0.77 to 1.12 per eV per atom. So large a change may come from a sharp peak, and is then unreliable."]}}